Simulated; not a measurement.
{"formula": "Y3Ga3Si2", "space_group": "Cmcm", "property": "electric field gradients and quadrupole couplings", "method": {"name": "r²SCAN", "program": "dft", "known_error": "In our tests on 74 crystals, 83 quadrupole couplings of various elements lay typically 10% from the measured ones, and within 25% four times in five, though small ones can be far off."}, "notes": ["The gradients are for atoms at rest. Vzz is the tensor's principal value of largest size. A coupling is the size of eQVzz/h, for the isotope's tabulated quadrupole moment Q (Stone, IAEA, INDC(NDS)-0833, 2021). A site's number counts its element's sites in the structure's order."], "caution": "Some of these results are doubtful; see the notes after them.", "structure": {"cell": {"a": 4.03, "b": 10.872, "c": 15.213}, "sites": [["Y", "4c", 0, 0.0696, 0.25], ["Y", "8f", 0, 0.3568, 0.0924], ["Ga", "4c", 0, 0.8009, 0.25], ["Ga", "8f", 0, 0.0736, 0.0567], ["Si", "8f", 0, 0.348, 0.6212]], "relaxed_in": "r²SCAN", "starting_structure": "a calculated one from the Alexandria database"}, "values": {"sites": {"Y1": {"Vzz_1e21_V_per_m2": -3.03, "asymmetry": 0.08}, "Y2": {"Vzz_1e21_V_per_m2": 2.71, "asymmetry": 0.73}, "Ga1": {"Vzz_1e21_V_per_m2": 2.67, "asymmetry": 0.77, "Vzz_axis": "along c", "isotope": "69Ga", "quadrupole_coupling_size_MHz": 11.0, "highest_NQR_line_MHz": 6.04}, "Ga2": {"Vzz_1e21_V_per_m2": -2.07, "asymmetry": 0.36, "Vzz_axis": "along c", "isotope": "69Ga", "quadrupole_coupling_size_MHz": 8.54, "highest_NQR_line_MHz": 4.37}, "Si": {"Vzz_1e21_V_per_m2": -2.34, "asymmetry": 0.64}}}, "ground_state": {"method": "r²SCAN", "program": "dft", "energy_above_hull_meV_per_atom": 60, "magnetic_order": "none"}, "notes_on_the_results": {"notes": ["By Löwdin's projections, Ga1's p orbital along the axis of Vzz holds 0.70 electrons, and the two across it 0.84 each on average; Ga2's p orbital along the axis of Vzz holds 0.86 electrons, and the two across it 0.80 each on average. These counts move charge from anions to cations, so they compare only between sites with like neighbours, and to about 0.03 electron. In our tests an imbalance of under 0.2 electron followed the gradient poorly.", "At Y1, Y2 and Si, a coarser mesh of k-points may change the gradient by up to a quarter, or by 0.04 × 10²¹ V/m² where it is small."]}, "run_times": {"this_property": ["r²SCAN single point with electric field gradients, 2 runs (16 atoms): 12 s (288 k-points) and 27 s (576 k-points) on 16 vCPUs (AMD EPYC).", "r²SCAN single point (16 atoms, 288 k-points): 16 s on 16 vCPUs (AMD EPYC).", "Together these used 15 vCPU-minutes."]}}